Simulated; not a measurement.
{"formula": "Ba2SnBiSb", "space_group": "Pmmn", "property": "Mössbauer parameters", "of": {"nucleus": "119Sn"}, "method": {"name": "r²SCAN+rVV10", "program": "dft", "known_error": "In our tests its isomer shifts missed 27 measured ones by 0.12 mm/s on average, and its splittings were typically a quarter off, and too large for tin(II)."}, "notes": ["The parameters are for atoms at rest. Velocities are for the γ ray of 23.87 keV. The splitting has the sign of eQVzz, for the excited level's tabulated quadrupole moment Q of −132 mb (Stone, IAEA, INDC(NDS)-0833, 2021).", "The isomer shift is against CaSnO₃ or SnO₂, from the density at the nucleus by a straight line that is fitted to the measured shifts of 27 sites. How well it ranks similar crystals hasn't been tested.", "Spin–orbit coupling is left out, which can move the gradients at and beside Sn, Bi and Sb. In our tests it moved some heavy elements' by next to nothing, and Bi's in Bi₂Se₃ by over half."], "values": {"sites": {"Sn": {"isomer_shift_mm_per_s": 2.14, "quadrupole_splitting_mm_per_s": 2.31, "Vzz_1e21_V_per_m2": -27.4, "asymmetry": 0.34, "Vzz_axis": "along b"}}}, "structure": {"origin_choice": 2, "cell": {"a": 4.846, "b": 10.223, "c": 7.413}, "sites": [["Ba", "4e", 0.25, 0.5293, 0.2481], ["Sn", "2a", 0.25, 0.25, 0.5516], ["Bi", "2b", 0.25, 0.75, 0.7095], ["Sb", "2a", 0.25, 0.25, 0.9478]], "relaxed_in": "r²SCAN+rVV10", "starting_structure": "a calculated one from the Alexandria database"}, "ground_state": {"method": "r²SCAN+rVV10", "program": "dft", "energy_above_hull_meV_per_atom": 46, "magnetic_order": "none"}, "notes_on_the_results": {"notes": ["By Löwdin's projections, Sn's valence shell holds 1.43 s and 2.82 p electrons, of which the p orbital along the axis of Vzz holds 1.19 electrons, and the two across it 0.81 each on average. These counts move charge from anions to cations, so they compare only between sites with like neighbours, and to about 0.03 electron. In our tests such counts followed large changes of a gradient, but not always those of about 10%. In a few test crystals an s electron was worth about +3.6 mm/s of shift, and a p electron −0.4."]}, "run_times": {"this_property": ["r²SCAN+rVV10 single point with electric field gradients, 2 runs (10 atoms): 18 s (540 k-points) and 28 s (1,092 k-points) on 16 vCPUs (AMD EPYC).", "r²SCAN+rVV10 single point (10 atoms, 240 k-points): 16 s on 16 vCPUs (AMD EPYC).", "Together these used 17 vCPU-minutes."]}}